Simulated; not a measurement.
{"title": "On fluorinated α-Al₂O₃(0001), with 10.2 F per nm², one Al atom takes 3 SCH₃ in exchange for the surface's halide", "sort": "ligand exchange", "process": "A model of a step in thermal atomic layer etching. Materials and reagents are varied systematically, so this pair needn't be a known or workable etch.", "surface": "fluorinated α-Al₂O₃(0001), with 10.2 F per nm². The reacting atom is one of the top Al atoms, chosen for its bonds to F. As prepared it has 2 O and 2 F as neighbours, of which 1 F is terminal. But the starting surface here is a rebuilt form that a search found, 0.97 eV below the prepared one in r²SCAN+rVV10, in which the Al atom has moved 5.5 Å and has 3 F and 3 O as neighbours.", "notation": "Each energy is that of its equation's right side less the left, so it's negative where energy is released. What isn't in square brackets is a gas.", "series": [{"series": "On fluorides and fluorinated surfaces, a metal atom takes 3 SCH₃ in exchange for the surface's halide", "what_changes": "the surface", "here": "fluorinated α-Al₂O₃(0001), with 10.2 F per nm²"}, {"series": "On fluorinated α-Al₂O₃(0001), with 10.2 F per nm², one Al atom takes 3 of an anionic ligand in exchange for the surface's halide", "what_changes": "the ligand", "here": "SCH₃"}, {"series": "On fluorinated α-Al₂O₃(0001), with 10.2 F per nm², one Al atom takes one SCH₃ after another", "what_changes": "their number", "here": 3}, {"series": "On fluorides and fluorinated surfaces, a metal atom takes as many SCH₃ as its valence", "what_changes": "the surface", "here": "fluorinated α-Al₂O₃(0001), with 10.2 F per nm²"}], "method": {"slab": "The slab was cut from the bulk crystal, with 4 Al–O₃–Al layers, of which the lowest is held. Some of the top layer's O were each exchanged for two F, at places that were sought with the learned potential PET-MAD and ranked in r²SCAN+rVV10. Its back has the same ending, which is held too. For this record DFT relaxed all but the 42 held atoms of the slab's 154 (Al₅₆O₇₀F₂₈), in a periodic cell of 12.58 by 12.58 Å at 120° (1.37 nm²) that is 30 Å high.", "dft": "Plane-wave PAW DFT in our DFT code, with a cutoff of 570 eV (around which the plane waves fade out), the Γ point alone, Gaussian smearing of 0.02 eV and a dipole correction. Each gas is one molecule in a box, at the same cutoff. Structures were converged on r²SCAN+rVV10's own forces, to 0.03 eV/Å unless a doubt says otherwise, by our optimiser, in which a learned potential only chooses the next point. Each energy is then a single point with a search for lower electronic states, magnetic ones included. The values in HSE06-D3(BJ), rev-vdW-DF2, RPBE and ωB97M-V are such single points on r²SCAN+rVV10's structures, and not those methods' own minima or saddles. RPBE has no dispersion term, so can put a state that dispersion binds, as it does a large adsorbed molecule, far too high.", "search": "Each changed surface was searched with the potential PET-MAD-S 1.6, learned from r²SCAN without spin, with D3(BJ) added, in 432 to 672 relaxations from random starts, short hot dynamics, ligands placed anew and hops of anions. Only forms in which every ligand is whole and bonded to the reacting atom, and no other metal atom has moved by over 1.6 Å, were counted. Those counts include a deeper search, from new starts and with more moves of anions, for the starting surface, the surface with 2 SCH₃ on its Al atom and 2 F fewer, the surface with 3 SCH₃ on its Al atom and 3 F fewer and the surface without its Al atom and 3 F. The prepared surface stays the start unless DFT puts another form over 0.1 eV lower. A further search began from a form of the state before that DFT had relaxed. The vacancy was also searched without the limit on moves, which found nothing over 0.1 eV below the given form. More starts were then made from these states' forms and their relatives' (with other ligands, or more or fewer, on this slab or a like one), and most were first relaxed and ranked with a second learned potential. Such a start led DFT to the given form of [the starting surface], [the surface with 2 SCH₃ on its Al atom and 2 F fewer] and [the surface without its Al atom and 3 F]. This record's counts and times leave out that ranking, and the starts that weren't kept. Molecules' shapes and spins were searched with the learned potential OrbMol-v2. DFT relaxed the lowest one or few of each, and its own lowest is given. A lower form may exist."}, "known_errors": ["This sort missed our check against the temperatures at which chlorosilanes and TiCl₄ begin to etch fluoride powders, which tests only an order. Over 17 cases, the energy of an atom's whole removal from one flat face in r²SCAN+rVV10 put 28 of 38 like pairs (74%) in the measured order, where the mark was 75% and chance gives 50%. Those cases rest on seven slabs, and no other ligand or sort of surface was tested.", "A search with twice the effort and another seed led DFT to a form of one of the changed surfaces over 0.1 eV lower in 11 of 46 repeated cases (by up to 1.33 eV). Those repeats were made without any deeper search. On halides, slabs with 1.5 to 2.1 times the atoms changed 12 cases' energies by 0.076 eV on average (2.1% of their mean size), and by at most 0.22. VASP, on the same structures and where it found the same total moments, changed 26 cases' energies by 0.035 eV on average (1.3% of their mean size), and by at most 0.18. A finer k-mesh changed 24 cases' energies by 0.007 eV on average (0.2% of their mean size), and by at most 0.08.", "With two or more ligands on the atom, one search alone can miss a far lower form. ", "Molecules and crystals passed our check of the changes between like cases, against measured or tabulated enthalpies, which include the vibrations that these energies lack. r²SCAN+rVV10's mean errors, with their shares of the enthalpies' mean size, were 0.17 eV (5%) for 19 sublimations of halides, 0.10 eV (9%) for 13 gaseous dimers and adducts, 0.31 eV (33%) for 9 gas reactions that each exchange two to four F for Cl (half of it from InF₃ alone) and 0.33 eV (35%) for 4 reactions that form gaseous acetylacetonates. In the first two groups its values mostly lie above the enthalpies. On r²SCAN+rVV10's structures the four shares were 4, 8, 50 and 52% in HSE06-D3(BJ); 11, 10, 39 and 46% in rev-vdW-DF2; 43, 42, 41 and 53% in RPBE; 4, 5, 35 and 24% in ωB97M-V.", "Energies are electronic ones, extrapolated to no smearing, with no zero-point, thermal or entropy terms and no spin–orbit coupling. They hold for this slab and coverage, and the slab's size wasn't varied for this case.", "These are differences between minima. No barrier was calculated, nor any decomposition of the ligands, and each gas is the one written molecule, though some would condense or form larger ones."], "values": [{"quantity": "energy to take up the last ligand from its acid", "definition": "[the surface with 2 SCH₃ on its Al atom and 2 F fewer] + CH₃SH → [the surface with 3 SCH₃ on its Al atom and 3 F fewer] + HF", "eV": {"r²SCAN+rVV10": 0.83, "HSE06-D3(BJ)": 0.5, "rev-vdW-DF2": 0.68, "RPBE": 0.77, "ωB97M-V": 0.79}, "agreement": "The 4 methods with dispersion agree on the sign, and span 0.33 eV, or 40% of r²SCAN+rVV10's value. RPBE, without dispersion, has the same sign as r²SCAN+rVV10."}, {"quantity": "energy for the atom to leave with its ligands", "definition": "[the surface with 3 SCH₃ on its Al atom and 3 F fewer] → [the surface without its Al atom and 3 F] + Al(SCH₃)₃", "eV": {"r²SCAN+rVV10": 5.23, "HSE06-D3(BJ)": 5.6, "rev-vdW-DF2": 4.83, "RPBE": 3.08, "ωB97M-V": 5.2}, "agreement": "The 4 methods with dispersion agree on the sign, and span 0.77 eV, or 15% of r²SCAN+rVV10's value. RPBE, without dispersion, has the same sign as r²SCAN+rVV10."}, {"quantity": "energy for the atom to leave as its plain halide", "definition": "[the starting surface] → [the surface without its Al atom and 3 F] + AlF₃", "eV": {"r²SCAN+rVV10": 4.46, "HSE06-D3(BJ)": 4.29, "rev-vdW-DF2": 3.89, "RPBE": 2.86, "ωB97M-V": 4.3}, "agreement": "The 4 methods with dispersion agree on the sign, and span 0.57 eV, or 13% of r²SCAN+rVV10's value. RPBE, without dispersion, has the same sign as r²SCAN+rVV10."}, {"quantity": "energy of the whole removal from this site", "definition": "[the starting surface] + 3 CH₃SH → [the surface without its Al atom and 3 F] + Al(SCH₃)₃ + 3 HF", "eV": {"r²SCAN+rVV10": 6.72, "HSE06-D3(BJ)": 6.24, "rev-vdW-DF2": 6.1, "RPBE": 5.09, "ωB97M-V": 6.59}, "agreement": "The 4 methods with dispersion agree on the sign, and span 0.62 eV, or 9% of r²SCAN+rVV10's value. RPBE, without dispersion, has the same sign as r²SCAN+rVV10."}], "notes": ["In the search for the surface with 3 SCH₃ on its Al atom and 3 F fewer, the learned potential met a form 0.12 eV below its own lowest, in which a ligand was no longer bonded to the reacting atom, and which DFT didn't calculate. That form was passed over, so the state may be metastable.", "With 3 SCH₃, 1 of the surface's own F has gone to a new site, and that state's energy includes this, on which the methods can differ much."], "states": {"about": "All of these are r²SCAN+rVV10's, unless a key names another method. An atom's number is its place in the cell, and a bonded neighbour is any atom within about 1.3 times the sum of the covalent radii. A slab's gap and edges are those of the whole thin slab at its k-points, surface states and underside included, so they aren't the material's own. Where a molecule has no bound empty level, its LUMO is a state of its box. The dipole is the whole cell's, and is positive where its positive end is on top. Numbers differ from state to state. Positions are those of the reacting atom, its ligands and their bonded neighbours, or of the atoms around a vacancy, with the vacuum along +z.", "each": [{"state": "the starting surface", "formula": "Al₅₆O₇₀F₂₈", "other_starts_relaxed_by_dft_lie_higher_by_eV": [0.2, 0.27, 0.4, 0.97], "bonded_neighbours_Å": {"Al144": "F136 1.73, F149 1.85, F150 1.91, O127 1.89, O125 1.92, O121 1.93"}, "bonds_that_tie_it_to_the_surface_Å": {"Al144": [1.73, 1.85, 1.89, 1.91, 1.92, 1.93]}, "bader_charges_e": {"Al144": 2.62}, "gap_eV": {"r²SCAN+rVV10": 5.84, "HSE06-D3(BJ)": 6.89}, "band_edges_from_the_vacuum_eV": {"r²SCAN+rVV10": {"highest_filled": -8.89, "lowest_empty": -3.05}, "HSE06-D3(BJ)": {"highest_filled": -9.8, "lowest_empty": -2.9}}, "dipole_e_Å": 0.89, "positions_Å": "O121 10.51 3.51 14.92; O125 9.64 1.13 14.73; O127 12.09 1.51 14.76; F136 9.49 2.67 16.96; Al144 10.77 1.96 16.04; F149 10.54 0.27 16.77; F150 12.40 2.51 16.88"}, {"state": "the surface with 2 SCH₃ on its Al atom and 2 F fewer", "formula": "Al₅₆C₂H₆S₂O₇₀F₂₆", "other_starts_relaxed_by_dft_lie_higher_by_eV": [0.14, 0.14, 0.18, 2.53, 2.59, 2.6, 2.78], "bonded_neighbours_Å": {"Al144": "F149 1.76, O127 1.94, O125 1.94, O121 1.97, S158 2.41, S153 2.43"}, "bonds_that_tie_it_to_the_surface_Å": {"Al144": [1.76, 1.94, 1.94, 1.97]}, "ligands'_bonds_to_metal_atoms_Å": ["SCH₃: S153–Al144 2.43, S153–Al145 2.25", "SCH₃: S158–Al143 2.25, S158–Al144 2.41"], "rise_from_its_starting_place_Å": 0.11, "bader_charges_e": {"Al144": 2.54, "S153": -0.91, "S158": -0.89, "sum over the ligands": -1.48}, "gap_eV": {"r²SCAN+rVV10": 5.79, "HSE06-D3(BJ)": 6.7}, "dipole_e_Å": 1.48}, {"state": "the surface with 3 SCH₃ on its Al atom and 3 F fewer", "formula": "Al₅₆C₃H₉S₃O₇₀F₂₅", "other_starts_relaxed_by_dft_lie_higher_by_eV": [0.44, 0.44, 0.46, 3.79, 3.92, 4.09, 4.16], "bonded_neighbours_Å": {"Al143": "O127 1.88, O121 1.99, O125 2.05, S162 2.31, S157 2.45, S152 2.50"}, "bonds_that_tie_it_to_the_surface_Å": {"Al143": [1.88, 1.99, 2.05]}, "ligands'_bonds_to_metal_atoms_Å": ["SCH₃: S152–Al140 2.22, S152–Al143 2.50", "SCH₃: S157–Al142 2.26, S157–Al143 2.45", "SCH₃: S162–Al143 2.31, S162–Al144 2.42"], "rise_from_its_starting_place_Å": 0.14, "bader_charges_e": {"Al143": 2.48, "S152": -0.88, "S157": -0.92, "S162": -0.83, "sum over the ligands": -2.25}, "gap_eV": {"r²SCAN+rVV10": 5.53, "HSE06-D3(BJ)": 6.27}, "band_edges_from_the_vacuum_eV": {"r²SCAN+rVV10": {"highest_filled": -7.05, "lowest_empty": -1.52}, "HSE06-D3(BJ)": {"highest_filled": -7.62, "lowest_empty": -1.35}}, "dipole_e_Å": 1.75, "positions_Å": "O121 10.55 3.49 14.84; O125 9.63 1.17 14.83; O127 12.16 1.42 14.95; Al140 8.93 4.02 15.44; Al142 9.85 -0.57 15.34; Al143 10.89 2.06 16.18; Al144 13.81 1.41 15.91; S152 9.26 3.39 17.54; C153 7.70 2.49 17.90; H154 6.98 3.22 18.25; H155 7.32 1.98 17.02; H156 7.93 1.77 18.68; S157 10.26 0.07 17.47; C158 11.61 -1.03 18.03; H159 12.58 -0.66 17.71; H160 11.56 -1.06 19.11; H161 11.45 -2.03 17.63; S162 12.68 3.07 17.25; C163 12.64 2.47 18.97; H164 13.23 3.16 19.57; H165 11.61 2.47 19.33; H166 13.07 1.47 19.02"}, {"state": "CH₃SH", "formula": "CH₄S", "bonded_neighbours_Å": {"H1": "S2 1.34"}, "bader_charges_e": {"H1": -0.06, "S2": 0.02}}, {"state": "HF", "formula": "HF", "bonded_neighbours_Å": {"H1": "F2 0.92"}, "bader_charges_e": {"H1": 0.72, "F2": -0.72}}, {"state": "the surface without its Al atom and 3 F", "formula": "Al₅₅O₇₀F₂₅", "other_starts_relaxed_by_dft_lie_higher_by_eV": [0.55, 0.56, 0.66, 0.76, 0.76, 0.93], "bonded_neighbours_Å": {"O125": "Al143 1.69, Al119 1.81, Al106 1.92", "O127": "Al144 1.74, Al113 1.78, Al106 1.87", "O121": "Al141 1.74, Al117 1.78, Al106 1.86", "Al141": "F147 1.64, F134 1.88, O133 1.74, O121 1.74", "Al143": "O125 1.69, O120 1.70, O129 1.71", "F148": "Al144 1.64", "Al119": "O133 1.77, O125 1.81, O88 1.90, O101 1.94, O98 2.00, F136 1.81", "F136": "Al119 1.81, Al110 1.83"}, "gap_eV": {"r²SCAN+rVV10": 5.66, "HSE06-D3(BJ)": 6.65}, "dipole_e_Å": 0.97, "positions_Å": "Al119 8.04 1.61 13.92; O121 10.47 3.60 14.77; O125 9.54 1.13 14.81; O127 12.18 1.55 14.78; F136 6.96 0.37 14.67; Al141 8.96 3.99 15.53; Al143 9.84 -0.53 15.00; F148 13.44 2.67 17.14"}, {"state": "Al(SCH₃)₃", "formula": "AlC₃H₉S₃", "other_starts_relaxed_by_dft_lie_higher_by_eV": [0.11], "bonded_neighbours_Å": {"Al1": "S2 2.17, S12 2.17, S7 2.17"}, "bader_charges_e": {"Al1": 2.28, "S2": -0.81, "S7": -0.81, "S12": -0.81}, "homo_lumo_gap_eV": {"r²SCAN+rVV10": 5.1, "HSE06-D3(BJ)": 5.61}, "positions_Å": "Al1 9.49 7.99 10.30; S2 10.50 7.75 8.40; C3 9.06 7.65 7.27; H4 9.46 7.49 6.27; H5 8.41 6.81 7.53; H6 8.49 8.57 7.29; S7 7.32 8.05 10.38; C8 7.06 8.27 12.18; H9 5.98 8.32 12.33; H10 7.46 7.43 12.74; H11 7.51 9.19 12.53; S12 10.64 8.19 12.13; C13 12.34 8.09 11.45; H14 13.02 8.14 12.30; H15 12.50 7.15 10.93; H16 12.54 8.92 10.78"}, {"state": "AlF₃", "formula": "AlF₃", "bonded_neighbours_Å": {"Al1": "F4 1.63, F3 1.63, F2 1.63"}, "bader_charges_e": {"Al1": 2.6, "F4": -0.87}}]}, "run_times": ["r²SCAN+rVV10 relaxation in our DFT code, with the learned potential PET-MAD choosing the steps, 45 runs (150 to 166 atoms): 68 to 509 s each on 16 vCPUs (AMD EPYC, AMD EPYC 9755, Intel Xeon, Intel Xeon 6975P-C).", "r²SCAN+rVV10 single point in our DFT code, with a search for lower electronic states, 44 runs (150 to 166 atoms): 54 to 229 s each on 16 vCPUs (AMD EPYC, AMD EPYC 9755, Intel Xeon, Intel Xeon 6975P-C).", "search for low forms with the learned potential PET-MAD and D3(BJ), 15 runs (150 to 166 atoms): 812 to 7,473 s each on 16 vCPUs (AMD EPYC, Intel Xeon).", "search for low forms with the learned potential PET-MAD and D3(BJ), 2 runs (154 atoms): 2,964 to 3,187 s each on 32 vCPUs (AMD EPYC, Intel Xeon).", "rev-vdW-DF2 single point in our DFT code, with a search for lower electronic states, 5 runs (150 to 166 atoms): 84 to 112 s each on 16 vCPUs (AMD EPYC 9755, Intel Xeon).", "RPBE single point in our DFT code, with a search for lower electronic states, 5 runs (150 to 166 atoms): 62 to 79 s each on 16 vCPUs (AMD EPYC 9755, Intel Xeon 6975P-C).", "HSE06-D3(BJ) single point in our DFT code, with a search for lower electronic states, 5 runs (150 to 166 atoms): 13 to 31 s each on one H100.", "ωB97M-V single point in our DFT code, with a search for lower electronic states, 5 runs (150 to 166 atoms): 32 to 39 s each on one H100.", "search for a molecule's low forms with the learned potential OrbMol-v2, 4 runs (2 to 16 atoms): 11 to 67 s each on 8 vCPUs (AMD EPYC).", "r²SCAN+rVV10 relaxation of a molecule in our DFT code, with the learned potential OrbMol-v2 choosing the steps, 5 runs (2 to 16 atoms): 12 to 89 s each on 16 vCPUs (AMD EPYC, Intel Xeon).", "r²SCAN+rVV10 single point of a molecule in our DFT code, with a search for lower electronic states, 4 runs (2 to 16 atoms): 29 to 91 s each on 8 vCPUs (AMD EPYC).", "rev-vdW-DF2 single point of a molecule in our DFT code, with a search for lower electronic states, 4 runs (2 to 16 atoms): 18 to 58 s each on 8 vCPUs (AMD EPYC).", "RPBE single point of a molecule in our DFT code, with a search for lower electronic states, 4 runs (2 to 16 atoms): 9 to 31 s each on 8 vCPUs (AMD EPYC).", "HSE06-D3(BJ) single point of a molecule in our DFT code, with a search for lower electronic states, 3 runs (2 to 6 atoms): 19 to 25 s each on 8 vCPUs (AMD EPYC).", "ωB97M-V single point of a molecule in our DFT code, with a search for lower electronic states, 3 runs (2 to 6 atoms): 63 to 85 s each on 8 vCPUs (AMD EPYC).", "a run of our DFT code that needed more memory (16 atoms): 75 s on 8 vCPUs (AMD EPYC).", "r²SCAN+rVV10 single point of a molecule in our DFT code, with a search for lower electronic states (16 atoms): 36 s on 16 vCPUs (AMD EPYC).", "HSE06-D3(BJ) single point of a molecule in our DFT code, with a search for lower electronic states (16 atoms): 36 s on 16 vCPUs (AMD EPYC).", "ωB97M-V single point of a molecule in our DFT code, with a search for lower electronic states (16 atoms): 154 s on 16 vCPUs (AMD EPYC)."]}